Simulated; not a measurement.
{"formula": "Sr2PtGe2", "space_group": "C2/m", "property": "plasma frequency and Fermi velocity", "method": {"name": "r²SCAN", "program": "The DFT code and BoltzTraP2 26.3.1", "known_error": "In our tests on 28 metals, its plasma frequencies missed the measured ones by 13% in the median and were mostly too high, most of all in the magnets Fe and FeSn, at 1.7 and 2.6 times the measured."}, "notes": ["BoltzTraP2 interpolated the bands from 614 irreducible k-points. The sums over the Fermi surface are at 300 K, without spin–orbit coupling. The plasma frequency is Drude's, unscreened. All electrons are taken to have one mean free path λ, which isn't calculated. Correlations that make electrons heavier are left out."], "values": {"plasma_frequency_eV": 2.59, "rms_fermi_velocity_1e5_m_per_s": 4.24, "resistivity_times_mean_free_path_1e-16_ohm_m2": 33.4, "lowest_plasma_frequency_eV": 1.03, "highest_plasma_frequency_eV": 3.79, "resistivity_times_mean_free_path_along_best_axis_1e-16_ohm_m2": 16.7, "resistivity_times_mean_free_path_along_worst_axis_1e-16_ohm_m2": 146}, "structure": {"cell": {"a": 11.617, "b": 4.389, "c": 11.212, "beta": 115.41}, "sites": [["Sr", "4i", 0.102, 0, 0.398], ["Sr", "4i", 0.2884, 0, 0.8514], ["Pt", "4i", 0.4415, 0, 0.1861], ["Ge", "4i", 0.0391, 0, 0.9133], ["Ge", "4i", 0.3943, 0, 0.3872]], "relaxed_in": "r²SCAN", "starting_structure": "a calculated one from the Alexandria database"}, "ground_state": {"method": "r²SCAN", "program": "dft", "energy_above_hull_meV_per_atom": 52, "magnetic_order": "none"}, "notes_on_the_results": {"notes": ["The plasma frequency is 3.79 eV along b, 2.17 at 7° from c and 1.03 at 7° from the normal to the bc plane, with a root mean square of 2.59. On their own k-mesh, these sums have 0.37 states per eV and atom at the Fermi level.", "The resistivity times λ is 16.7 × 10⁻¹⁶ Ω m² along b, 43.5 at 7° from c and 146 at 7° from the normal to the bc plane, with a harmonic mean of 33.4."]}, "run_times": {"this_property": ["r²SCAN single point with band energies, 5 runs (10 atoms, 200 k-points): from 13 s (bands at 82 k-points) to 30 s (bands at 320 k-points) on 16 vCPUs (AMD EPYC), summing to 1.9 min.", "BoltzTraP2, band interpolation and Boltzmann transport, 3 runs (10 atoms, 5 bands): from 3 s (82 irreducible k-points) to 4 s (614 irreducible k-points) on 4 vCPUs (AMD EPYC), summing to 10 s.", "Together these used 32 vCPU-minutes."]}}